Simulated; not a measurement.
{"film": "amorphous In–Ga–Zn oxide (In:Ga:Zn = 4:2:3)", "defect": "one added H", "series": "Added H atoms in amorphous In–Ga–Zn oxide (In:Ga:Zn = 4:2:3), from site to site", "method": "Plane-wave PAW DFT in our DFT code, at the one k-point (¼, ¼, ¼) and at the film's own fixed lattice. r²SCAN found the structures, with the middle of a smooth cutoff at 330 eV in the searches and then at 540 eV. HSE06, DD-PBE0 and HISS are single points at those structures, at 510 eV. DD-PBE0 has 1/ε∞ = 0.267 of exact exchange, by the film's calculated ε∞, and HISS is a double range-separated hybrid. An even number of electrons was relaxed without spin, and then tested for a lower magnetic state in r²SCAN, but in the hybrids only at saddles with a narrow gap. \"HSE06, relaxed\" is no single point, but has each structure converged again in HSE06. At each charge DFT relaxed starting structures about the site, and for a full shell that stayed there a learned potential proposed more. The lowest form at the site was taken, which needn't be the lowest in the cell. Where hops were searched, it then settled, step by step, into any lower minimum that it reaches with its electrons kept, either over less than 0.2 eV or, if that minimum is no hop away, by a way no higher than its lowest hop. Values are for the settled form unless they say otherwise. H was searched throughout one sphere, of radius 3.5 Å about an O, so its forms lie at different places. At +1 it's a hydroxyl. At −1 it was searched as H⁻ on metal, and separately as a hydroxyl beside two electrons that metals trap within 4.2 Å of the H, and a level takes the lower of those in each method unless it says otherwise. That second search mostly began by drawing two metals together as the O between them made way. It had no learned potential, hops or settling, so how fast its form arises is unknown, and charge 0 wasn't started from it. A formation energy has the Fermi level at the conduction edge, counts O from ½O₂ and H from ½H₂ at rest, and has Kumagai and Oba's correction for a charge's images. A level (q/q′) is the Fermi level at which those charges tie. Levels are counted from the same method's conduction edge in the perfect cell, with its atoms at rest, so a negative one is in the gap and a positive one in the band. That edge is at Γ, from a 2×2×2 mesh. Electrons that spread over more than a quarter of the atoms are the band's, and give no value. Atoms' shares and charges, lengths and harmonic wavenumbers are r²SCAN's. A free energy adds the ideal gas and three modes for each atom that comes or goes, and no other change in the film's vibrations or edges. To see whether the glass itself had relaxed, each full shell's form was undone, with any missing O put back in the best of up to 25 holes. A form one hop away wasn't, and may include such a gain. It's the end of one of the lowest few hops, and others may end lower. In, Ga and Zn count as bonded to O within 2.65, 2.35 and 2.5 Å, and to H within 2.45, 2.2 and 2.25. A bond to O is broken or made if it passes that by 0.15 Å on both sides. Coordinates are in Å from the O, the vacant site, the H or the middle of two H.", "film's_making": "The film is modelled by 6 cubic, periodic and stoichiometric cells of 168 atoms, with no surface and no hydrogen of their own. A learned potential cooled each from a melt, at 10 K/ps from 1,900 to 700 K, at no pressure. 2 more of this film's cells were dropped for beginning to crystallise. r²SCAN relaxed the cells to zero pressure, though a cube keeps a shear stress of about 1 GPa, and aged them: it put a vacancy (neutral, and +2) or a proton at each O, or a hydride beside each metal atom, relaxed, undid that and relaxed again, and kept any form that was over 0.04 eV lower with no O–O or metal–metal bond. A wider search can still find lower ones. A sputtered or ALD film isn't made so, and its structure may differ.", "known_errors": "At 34 sites r²SCAN's search was repeated with twice the effort and another seed. Of their 60 forms, 49 kept their energy within 0.05 eV. Seven came out lower, by up to 0.4 eV (about 30% of r²SCAN's gap), and four higher, by up to 0.75. Forms in five compositions were relaxed again in cells eight times as large, in r²SCAN at the lower cutoff and with no new search. Some bare vacancies then gave their electrons to the band, and fell by 0.4 to 1.5 eV (30% of r²SCAN's gap or more), so the small cell can hold forms that a film wouldn't. They were all three neutral ones whose filled level lay within 0.3 eV of the conduction edge, three of 13 from there to 0.7, and seven of nine at +1 within 0.6, but none of 13 deeper forms. With electrons kept at the defect, 39 levels moved by 0.05 eV (root mean square; 4% of that gap), and 81 formation energies by 0.06, but 20 others, in which more than five atoms move over 0.5 Å, by 0.18 (15%). At the same structures, 16 r²SCAN levels differed in VASP by 0.04 eV, and 40 formation energies by 0.07 (root mean squares; 3 and 5% of the gap). From each method's conduction edge, 29 levels lay on average 0.57 eV higher in r²SCAN than in the RPA with G₀W₀'s edge, and 0.40 higher in HSE06 (19 and 14% of G₀W₀'s gap). DD-PBE0's and HISS's differed from the RPA's by 2 and 5% of it (root mean squares), though their gaps are 17% wider. Those tests were made before the hydroxyl was searched at −1. With about twice the starts its energy stayed within 0.05 eV at 17 of 24 sites, fell at six, by up to 0.3 eV (about 25% of r²SCAN's gap), and rose at one, by 0.4. A site then also starts from the whole cell's other minima, which lowered about one in eight, by a median of 0.3 eV and up to 1.2. Others may be missed by as much. In cells eight times as large, 20 forms with two electrons trapped beside one H were relaxed again too. Five of the nine whose filled level lay over r²SCAN's conduction edge or within 0.3 eV of it gave them to the band, but none of 11 deeper ones. With their electrons kept, their levels moved by 0.05 eV (root mean square; 3% of r²SCAN's gap). With the hydroxyl, 13 r²SCAN levels differed in VASP by 0.02 eV (2% of the gap), and 11 lay on average 0.57 eV over the RPA's, HSE06's 0.36 over, DD-PBE0's 0.04 under and HISS's 0.06 over (19, 12, 1 and 2% of G₀W₀'s gap). The correction for images puts its whole charge at the H, which by a model of two point charges lowers its level by about 0.02 eV.", "lab_check": "We found no measured thermodynamic level or formation energy of this defect in an amorphous film, so those and their trends with composition are unchecked. r²SCAN and HSE06 make H a shallow donor in crystalline ZnO, In₂O₃ and β-Ga₂O₃, as H or muonium is observed to be, while DD-PBE0 and HISS put its (+1/−1) level 0.3 eV under β-Ga₂O₃'s conduction edge. In dense amorphous InGaZnO₄ each method makes the lowest H⁺ stabler than the lowest H⁻ up to the conduction edge, in all eight cells, and in HSE06 no neutral atom was stable at any of 58 sites, as measured carriers and muons imply. A hydroxyl beside two trapped electrons, which was searched after that check, is stabler than the cell's lowest H⁺ at the edge in one of them in DD-PBE0 and HISS, and in none in r²SCAN or HSE06. With no bar set, H⁻'s filled level there (at the 50 or so sites where it stood out from the valence band) was on average 27% shallower in HSE06 than a measured state that grows with H but may be OH's, and 3 to 6% deeper in HISS and DD-PBE0. Five of hydrogen's harmonic wavenumbers in crystalline ZnO and In₂O₃ were 5.3% from measured ones in r²SCAN (root mean square, with the stretches' anharmonicity taken out), which just misses our bar of 5%. HSE06's gap of amorphous InGaZnO₄ is 21% under measured ones, and DD-PBE0's and HISS's are 8 to 9% over.", "cell": {"atoms": "In32 Ga16 Zn24 O96", "side_Å": 13.03, "film's_density_g/cm³": 6.04}, "site": "cell 6, site 97, an O that was chosen at random, apart from its cell's others", "cell's_gap_eV": {"r²SCAN": 1.01, "HSE06": 2.14, "DD-PBE0": 3.0, "HISS": 3.04, "HSE06, relaxed": 2.21}, "calculated_static_permittivity_in_the_correction": 13.1, "charges": [{"charge": "+1", "starting_structures": "55, of which 9 went to another place or bonding", "hydrogen_is": "a hydroxyl", "hydrogen": [{"nearest_O_Å": 1.021, "next_O_Å": 1.5, "between_those_O_Å": 2.52, "nearest_O's_metals": "Ga at 1.86 Å (4 O), In at 2.09 Å (5 O)", "Bader_charge_e": 0.63}], "from_the_chosen_site_Å": 4.63, "film's_change": {"furthest_move": "Ga by 1.05 Å", "move_over_0.5_Å": "1 Ga and 1 O", "bonds_broken": "1 Ga–O", "bonds_made": "1 Ga–O and 1 Zn–O"}, "atoms_within_3.5_Å_xyz": "H 0.00 0.00 0.00; O 0.50 0.57 0.69; O -0.68 -0.84 -1.05; Ga -0.58 1.74 1.65; In 1.93 -0.83 1.31; O 2.24 -0.85 -0.86; Zn -2.43 -1.00 -0.22; In -1.31 0.78 -2.24; O -2.23 0.96 1.20; In 0.84 -1.74 -2.22; O 0.91 0.76 -2.72; O 0.70 -2.42 1.71; Ga 2.47 0.84 -1.66; O 2.76 2.10 -0.37", "H's_wavenumbers_cm⁻¹": [2591, 1363, 1035], "formation_energy_eV": {"r²SCAN": -1.17, "HSE06": -0.98, "DD-PBE0": -0.61, "HISS": -0.6, "HSE06, relaxed": -0.9}, "of_which_the_images'_correction_in_r²SCAN_eV": 0.06, "a_lower_form_one_hop_away": {"hop": "the proton moves to another O", "barrier_in_r²SCAN_eV": 0.26, "formation_energy_eV": {"r²SCAN": -1.34, "HSE06": -1.11, "DD-PBE0": -0.74, "HISS": -0.71, "HSE06, relaxed": -1.04}}}, {"charge": "0", "searched_without": "any start from the hydroxyl beside trapped electrons, which with one electron may be a form too, and the lowest", "starting_structures": "2, of which 1 trapped their charge elsewhere in the film and 1 gave electrons to the conduction band", "no_form": "r²SCAN found none here, and the hybrids weren't tried."}, {"charge": "−1", "searched_as": "H⁻ on metal", "starting_structures": "45, of which 7 went to another place or bonding and 11 gave electrons to the conduction band", "hydrogen_is": "H on metal", "hydrogen": [{"nearest_O_Å": 2.426, "its_metals": "In at 1.88 Å (5 O), Ga at 1.97 Å (4 O), Ga at 2.06 Å (4 O)", "Bader_charge_e": -0.48}], "from_the_chosen_site_Å": 2.51, "film's_change": {"furthest_move": "O by 0.58 Å", "move_over_0.5_Å": "2 O", "bonds_made": "2 In–O"}, "atoms_within_3.5_Å_xyz": "H 0.00 0.00 0.00; In -1.12 -1.13 -1.00; Ga -0.74 1.80 0.26; Ga 1.75 -1.08 0.21; O 1.18 -1.45 -1.55; O -2.21 0.93 -0.45; O 0.89 -1.34 1.88; O -0.40 1.47 2.08; O 0.85 2.41 -0.46; Ga -0.26 -0.23 2.78; O 2.95 0.16 0.80; O -0.58 -3.02 -0.10; O -1.96 -0.99 2.35; Zn -3.13 0.27 1.38", "H's_wavenumbers_cm⁻¹": [1307, 1098, 670], "highest_filled_Kohn–Sham_level_with_over_8%_on_H,_where_near_or_over_the_valence_edge_eV": {"r²SCAN": -1.13, "HSE06": -2.05, "DD-PBE0": -2.86, "HISS": -2.85, "HSE06, relaxed": -2.1}, "formation_energy_eV": {"r²SCAN": 1.58, "HSE06": 1.46, "DD-PBE0": 1.09, "HISS": 1.18, "HSE06, relaxed": 1.4}, "of_which_the_images'_correction_in_r²SCAN_eV": 0.1, "to_add_for_a_free_energy_eV": {"for its H, against 0.05 bar of H₂": {"100 °C": 0.31}}}, {"charge": "−1", "searched_as": "a hydroxyl beside two trapped electrons", "starting_structures": "101, of which 68 gave electrons to the conduction band, 5 went to another place or bonding and 1 trapped their charge elsewhere in the film", "hydrogen_is": "a hydroxyl", "hydrogen": [{"nearest_O_Å": 1.022, "next_O_Å": 1.54, "between_those_O_Å": 2.55, "nearest_O's_metals": "Ga at 1.95 Å (3 O), Zn at 2.26 Å (4 O), In at 2.35 Å (5 O)", "Bader_charge_e": 0.61}], "trapped_electrons": {"of_the_highest_filled_level": "Ga with 3 O has 19% (and gains 0.65 e), In with 4 O has 14% (and gains 0.52 e)", "closest_of_those_metals": "Ga–In at 2.61 Å, against 3.44 in the perfect film"}, "from_the_chosen_site_Å": 3.24, "film's_change": {"furthest_move": "O by 1.18 Å", "move_over_0.5_Å": "2 O and 1 Ga", "bonds_broken": "1 In–O and 1 Ga–O", "bonds_made": "2 In–O"}, "atoms_within_3.5_Å_xyz": "H 0.00 0.00 0.00; O -0.09 -0.89 -0.50; O 0.42 1.28 0.75; Zn -1.42 1.22 1.30; Ga 1.78 -1.40 -0.35; Zn -0.87 -2.12 1.23; O 1.87 -1.15 1.53; O -1.94 -0.59 1.76; Zn 1.66 2.08 -0.64; In -0.91 -0.18 -2.58; O -2.07 1.13 -1.47; In 1.87 0.88 2.22; O 3.03 -0.13 -0.85; O 1.01 0.38 -3.08", "H's_wavenumbers_cm⁻¹": [2624, 1198, 1150], "trapped_electrons'_Kohn–Sham_level_eV": {"r²SCAN": -0.71, "HSE06": -1.44, "DD-PBE0": -2.24, "HISS": -2.08, "HSE06, relaxed": -1.48}, "formation_energy_eV": {"r²SCAN": 1.12, "HSE06": 0.9, "DD-PBE0": 0.54, "HISS": 0.64, "HSE06, relaxed": 0.86}, "of_which_the_images'_correction_in_r²SCAN_eV": 0.09, "relaxed_at_+1,_in_r²SCAN_at_the_lower_cutoff": {"over_the_form_given_at_+1_eV": 0.58, "film's_furthest_atom_from_its_first_place_Å": 0.98}}], "level_(+1/−1)_from_the_conduction_edge_eV": {"r²SCAN": 1.15, "HSE06": 0.94, "DD-PBE0": 0.57, "HISS": 0.62, "HSE06, relaxed": 0.88}, "that_level_with_each_form_at_−1_eV": {"searched as H⁻ on metal": {"r²SCAN": 1.38, "HSE06": 1.22, "DD-PBE0": 0.85, "HISS": 0.89, "HSE06, relaxed": 1.15}, "searched as a hydroxyl beside two trapped electrons": {"r²SCAN": 1.15, "HSE06": 0.94, "DD-PBE0": 0.57, "HISS": 0.62, "HSE06, relaxed": 0.88}}, "that_level_with_the_lower_forms_one_hop_away_eV": {"r²SCAN": 1.23, "HSE06": 1.0, "DD-PBE0": 0.64, "HISS": 0.68, "HSE06, relaxed": 0.95}, "stable_charge_at_the_conduction_edge,_before_any_hop": {"r²SCAN": "+1", "HSE06": "+1", "DD-PBE0": "+1", "HISS": "+1", "HSE06, relaxed": "+1"}, "those_methods_agree_on_it": true, "notes": ["At charge +1, it settled outside the places or the bonding that were searched, and the values are for where it went.", "At charge +1, the film doesn't go back once the defect is undone, but in r²SCAN stays 0.56 eV over where it began."], "note_on_the_runs": "A run of rough relaxations has up to four, with the time of all and the steps of the longest.", "run_times": ["rough r²SCAN relaxations of a search, in our DFT code, 31 runs (168 to 169 atoms): 51 to 568 s each on 8 vCPUs (AMD EPYC).", "relaxations with a learned potential, and not DFT, 2 runs (169 atoms): 6 to 10 s each on one shared H100.", "rough r²SCAN relaxations of a search, in our DFT code, 31 runs (168 to 169 atoms): 163 to 2,434 s each on 4 vCPUs (AMD EPYC, Intel Xeon).", "r²SCAN relaxation and single point, in our DFT code, 5 runs (168 to 169 atoms): 177 to 305 s each on 8 vCPUs (AMD EPYC, Intel Xeon).", "single points in HSE06, DD-PBE0, HISS, with the search for lower states, in our DFT code, 2 runs (169 atoms): 41 to 42 s each on one H100.", "HSE06 relaxation and single point, in our DFT code, 3 runs (168 to 169 atoms): 25 to 29 s each on one H100.", "r²SCAN force constants by finite differences, in our DFT code, 3 runs (169 atoms): 254 to 1,014 s each on 8 vCPUs (AMD EPYC, Intel Xeon).", "single points in HSE06, DD-PBE0, HISS, with the search for lower states, in our DFT code, 2 runs (168 to 169 atoms): 51 to 53 s each on one H200.", "HSE06 relaxation and single point, in our DFT code (169 atoms): 38 s on one H200.", "the molecule H₂ in each method, in our DFT code (2 atoms): 179 s on 8 vCPUs (AMD EPYC).", "single points in r²SCAN, HSE06, DD-PBE0, HISS, with the search for lower states, in our DFT code (168 atoms): 136 s on one H200.", "single points in HSE06, with the search for lower states, in our DFT code (168 atoms): 36 s on one H200."]}